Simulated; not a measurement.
{"formula": "Ba3Sc2AmO9", "space_group": "P-3m1", "property": "effective masses", "method": {"name": "r²SCAN without spin–orbit coupling or phonons, as the bare bands' conductivity masses, averaged over each edge's carriers at 300 K", "program": "The DFT code and BoltzTraP2 26.3.1", "known_error": "We have no test on magnets or on bands as narrow as its electrons', whose masses depend strongly on the functional, and whose real carriers often hop as small polarons."}, "notes": ["A carrier's mass is the harmonic mean over directions.", "The distance to the next band is the least at one k-point, among the states within 0.1 eV of the edge.", "The masses are averaged over magnetic domains.", "The moments are held in their order, which a real crystal may have lost at 300 K. Another order, even of nearly the same energy, can halve or double a heavy mass.", "In reality an actinide's 5f bands are much changed by spin–orbit coupling and by correlation, which are left out, so the figures for any edge that is made of them are only a rough guide.", "The remaining notes are on the crystal's structure and ground state.", "Nearly all the compounds of Am from which the hull is built are copies of like elements' compounds, so a missing competing phase is likelier than usual.", "A partly filled 5f shell has several states in r²SCAN, and a calculation can end in one that is up to 0.1 eV per atom above the lowest, with another gap and another ranking of the magnetic orders. In our tests against measurement, r²SCAN bound trivalent americium too weakly, by about 0.8 eV for each Am atom, and tetravalent by 0.4. So it can make americium divalent where it really isn't.", "r²SCAN puts the filled 5f levels of americium too high and the empty ones too low, so the real gap may be much wider than r²SCAN's, as it was by 1.5 to 2 eV in our tests of three dioxides.", "The ground state's two gaps alone don't show whether spin–orbit coupling has inverted the bands.", "r²SCAN can choose the wrong magnetic order, or give one to a crystal that really has none."], "caution": "Some of these results are doubtful; see the notes after them.", "values": {"electron_mass_mₑ": 8.8, "electron_masses_by_direction_mₑ": {"in the ab plane": 7.7, "along c": 12}, "electron_density_of_states_mass_mₑ": 6.0, "effective_density_of_conduction_states_at_300_K_per_cm3": 3.7e+20, "distance_to_the_next_conduction_band_of_its_spin_eV": 0.97, "hole_mass_mₑ": 2.9, "hole_masses_by_direction_mₑ": {"in the ab plane": 2.5, "along c": 4.4}, "hole_density_of_states_mass_mₑ": 2.8, "effective_density_of_valence_states_at_300_K_per_cm3": 1.2e+20, "distance_to_the_next_valence_band_of_its_spin_eV": 0.12}, "structure": {"cell": {"a": 5.919, "c": 7.295}, "sites": [["Ba", "1a", 0, 0, 0], ["Ba", "2d", "1/3", "2/3", 0.3199], ["Sc", "2d", "1/3", "2/3", 0.8489], ["Am", "1b", 0, 0, 0.5], ["O", "3e", 0.5, 0, 0], ["O", "6i", 0.1642, 0.8358, 0.6629]], "relaxed_in": "r²SCAN", "starting_structure": "a guess, made by putting other elements into another crystal's structure, with its cell estimated from like compounds, by learned potentials and a fit to DFT's volumes"}, "ground_state": {"method": "r²SCAN", "program": "dft", "energy_above_hull_meV_per_atom": 0, "magnetic_order": "antiferromagnetic", "kind_of_order_is_decided_in_this_method": false}, "notes_on_the_results": {"notes": ["The gap of these bands, 0.36 eV, is well under HSE06's, 1.70, so their edges may be other states than the real ones, or have other shapes.", "The magnetic cell is twice as large as the crystal's primitive cell. That folds the bands, so the next band can be the same one, brought from another wavevector.", "The remaining notes are on the crystal's structure and ground state.", "The ground state's moments on americium are the spins alone, without the orbital moments that spin–orbit coupling brings. The real moments on americium, and their order, may be quite different, or they may vanish.", "The magnetic order is undecided, since the states that were compared may fill their orbitals differently.", "In its magnetic order, a distortion shifts atoms by up to 0.05 Å, which is averaged out in the structure that is given."]}, "run_times": {"this_property": ["r²SCAN single point with band energies, 5 runs (30 atoms, 108 k-points, spin-polarised): from 1.8 min (bands at 53 k-points) to 5.9 min (bands at 320 k-points) on 16 vCPUs, summing to 16 min.", "BoltzTraP2, band interpolation and Boltzmann transport (30 atoms, 14 bands, 263 irreducible k-points): 5 s on 4 vCPUs (AMD EPYC).", "Together these used 4.2 vCPU-hours."]}}